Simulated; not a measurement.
{"formula": "CaLaTe2", "space_group": "R-3m", "property": "relaxed structure and formation energy", "method": {"name": "r²SCAN+rVV10", "program": "dft"}, "notes": ["A learned potential took the relaxation's first steps, and DFT finished it. No distortion of lower symmetry was looked for, except any that an order of spins or orbitals brings, so the crystal may be unstable against one.", "The values with spin–orbit coupling rest on a further run, with no atom moved. All the others leave it out.", "The hull is built from a list of measured and predicted phases of these elements, in the same method. Most of those were relaxed by a learned potential and then loosely by DFT, which in a few left the potential's cell as it was.", "The states at the Fermi level are averaged over about 0.1 eV.", "The formation energy is relative to fcc Ca, double hcp La and trigonal Te.", "Our list of phases has no other structure of this formula, so none was compared."], "values": {"formation_energy_eV_per_atom": -1.845, "energy_above_hull_meV_per_atom": 40, "cohesive_energy_eV_per_atom": 4.71, "band_gap_eV": 0.0, "states_at_fermi_level_per_eV_per_atom": 0.47, "unenhanced_sommerfeld_coefficient_mJ_per_K2_per_mol_of_atoms": 1.1, "density_g_per_cm3": 5.52, "volume_Å3_per_atom": 32.67, "magnetic_order": "none", "formation_energy_with_spin_orbit_eV_per_atom": -1.837, "band_gap_with_spin_orbit_eV": 0.0, "states_at_fermi_level_with_spin_orbit_per_eV_per_atom": 0.47, "dimensions_of_bonding": 3, "is_polar": false, "nearest_neighbours_Å": {"Ca–Te": 3.15, "La–Te": 3.25}, "neighbours": {"Ca": "6 Te at 3.15 Å [CaTe₆ octahedron]", "La": "6 Te at 3.25 Å [LaTe₆ octahedron]", "Te": "3 Ca at 3.15 Å and 3 La at 3.25 Å"}, "lowest_mixture_of_other_formulas": [{"formula": "CaTe", "space_group": "Fm-3m", "share_of_atoms": 0.5, "formation_energy_eV_per_atom": -1.927, "structure_is_from": "the Materials Project"}, {"formula": "LaTe", "space_group": "Fm-3m", "share_of_atoms": 0.5, "formation_energy_eV_per_atom": -1.842, "structure_is_from": "the Materials Project"}], "energy_above_that_mixture_meV_per_atom": 40}, "structure": {"cell": {"a": 4.489, "c": 22.464}, "sites": [["Ca", "3a", 0, 0, 0], ["La", "3b", 0, 0, 0.5], ["Te", "6c", 0, 0, 0.2537]], "relaxed_in": "r²SCAN+rVV10", "before_relaxation": {"source": "a calculated one from the Alexandria database", "space_group": "R-3m", "cell": {"a": 4.511, "c": 22.611}, "sites": [["Ca", "3a", 0, 0, 0], ["La", "3b", 0, 0, 0.5], ["Te", "6c", 0, 0, 0.2532]]}}, "notes_on_the_results": {"notes": ["Through its 6 Te, Ca shares edges with 6 Ca and 6 La, and corners with 6 La. Through its 6 Te, La shares edges with 6 Ca and 6 La, and corners with 6 Ca.", "No lower state came from starting with parallel or opposed spins."], "on_the_method": {"known_error": "On compounds with a large volume per atom in our tests, it missed measured formation enthalpies by 0.06 eV per atom and volumes by 1.7% on average. Its competing phases and elements may have used any of our builds. Put on one zero, their energies agreed within 0.13 meV per atom in nine of ten, but about one magnetic run in fifty ended in another state."}}, "run_times": {"relaxation_and_ground_state": ["The learned potential PET-MAD, first guess at the structure, which DFT may not use (4 atoms): 18 s on 4 vCPUs (AMD EPYC).", "r²SCAN+rVV10 single point, 6 runs: from 6 s (4 atoms, 64 k-points, spin-polarised) to 9 s (8 atoms, 128 k-points, spin-polarised, light settings) on 4 vCPUs, summing to 47 s.", "r²SCAN+rVV10 single point, 2 runs (8 atoms, 128 k-points, spin-polarised, light settings): 8 to 13 s each on 16 vCPUs (Intel Xeon).", "r²SCAN+rVV10 relaxation (4 atoms, 338 k-points, 4 steps): 11 s on 4 vCPUs (AMD EPYC).", "r²SCAN+rVV10 relaxation (4 atoms, 1,728 k-points, 4 steps): 9 s on 16 vCPUs (Intel Xeon).", "r²SCAN+rVV10 single point with band energies (4 atoms, 392 k-points, bands at 180 k-points): 15 s on 4 vCPUs (AMD EPYC).", "r²SCAN+rVV10 single point with density of states (4 atoms, 1,323 k-points): 9 s on 16 vCPUs (AMD EPYC).", "r²SCAN+rVV10+SOC single point with density of states (4 atoms, 1,323 k-points): 12 s on 16 vCPUs (AMD EPYC).", "Together these used 20 vCPU-minutes."]}}